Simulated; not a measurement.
{"formula": "Pd3Bi2Sb", "space_group": "Cmcm", "property": "electric field gradients and quadrupole couplings", "method": {"name": "r²SCAN", "program": "our DFT code", "known_error": "In our tests on 74 crystals, 83 quadrupole couplings of various elements lay typically 10% from the measured ones, and within 25% four times in five, though small ones can be far off."}, "notes": ["The gradients are for atoms at rest. Vzz is the tensor's principal value of largest size. A coupling is the size of eQVzz/h, for the isotope's tabulated quadrupole moment Q (Stone, IAEA, INDC(NDS)-0833, 2021, and for Bi arXiv:2503.19488). A site's number counts its element's sites in the structure's order. The gradients are calculated with harder PAW data than usual, which can change the gradients at elements other than Bi by about a tenth.", "Spin–orbit coupling is left out, which can move the gradients at and beside Bi and Sb. In our tests it moved some heavy elements' by next to nothing, and Bi's in Bi₂Se₃ by over half."], "caution": "Some of these results are doubtful; see the notes after them.", "structure": {"cell": {"a": 12.512, "b": 7.335, "c": 5.737}, "sites": [["Pd", "4a", 0, 0, 0], ["Pd", "8e", 0.3479, 0, 0], ["Bi", "8g", 0.1724, 0.1645, 0.25], ["Sb", "4c", 0, 0.6806, 0.25]], "relaxed_in": "r²SCAN", "starting_structure": "a calculated one from the Alexandria database"}, "values": {"sites": {"Pd1": {"Vzz_1e21_V_per_m2": -5.16, "asymmetry": 0.08, "isotope": "105Pd", "quadrupole_coupling_size_MHz": 82.4, "highest_NQR_line_MHz": 24.7}, "Pd2": {"Vzz_1e21_V_per_m2": -5.57, "asymmetry": 0.2, "isotope": "105Pd", "quadrupole_coupling_size_MHz": 88.8, "highest_NQR_line_MHz": 26.4}, "Bi": {"Vzz_1e21_V_per_m2": 9.48, "asymmetry": 0.4, "Vzz_axis": "along c", "isotope": "209Bi", "quadrupole_coupling_size_MHz": 96.7, "highest_NQR_line_MHz": 15.9}, "Sb": {"Vzz_1e21_V_per_m2": -3.23, "asymmetry": 0.23, "isotope": "121Sb", "quadrupole_coupling_size_MHz": 42.5, "highest_NQR_line_MHz": 12.6}}}, "ground_state": {"method": "r²SCAN", "program": "our DFT code", "energy_above_hull_meV_per_atom": 0, "magnetic_order": "none"}, "notes_on_the_results": {"notes": ["At Bi, a coarser mesh of k-points changes the gradient by 7%.", "By Löwdin's projections, Bi's p orbital along the axis of Vzz holds 1.02 electrons, and the two across it 1.05 each on average. These counts move charge from anions to cations, so they compare only between sites with like neighbours, and to about 0.03 electron. In our tests an imbalance of under 0.2 electron followed the gradient poorly.", "The gradient at Pd1 and Pd2 is what is left of large parts that cancel. In our repeats of gradients over 0.3 × 10²¹ V/m² that passed our other checks, our DFT code's and VASP's sizes differed by over a quarter at 3 of 36 sites of Pd and 12 of 55 of Pt.", "At Pd1, Pd2 and Sb, a coarser mesh of k-points may change the gradient by up to a quarter, or by 0.04 × 10²¹ V/m² where it is small."]}, "run_times": {"this_property": ["Our DFT code, r²SCAN single point with electric field gradients (12 atoms, 756 k-points, 800 eV cutoff): 59 s on 16 vCPUs (AMD EPYC).", "Our DFT code, r²SCAN single point with electric field gradients (12 atoms, 320 k-points, 800 eV cutoff): 1.9 min on 4 vCPUs (AMD EPYC).", "Our DFT code, r²SCAN single point (12 atoms, 320 k-points): 52 s on 4 vCPUs (AMD EPYC).", "Together these used 27 vCPU-minutes."]}}